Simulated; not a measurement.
{"formula": "Ba6PSe2Br3", "space_group": "C2/m", "property": "band gap", "method": {"name": "HSE06, without phonons or spin–orbit coupling", "program": "dft", "known_error": "In our tests HSE06 closed several narrow gaps, of up to 0.3 eV, and an optical one of 0.75 eV. A zero can also be false where the real crystal has a lower symmetry."}, "notes": ["The calculation keeps the crystal's symmetry, so it could miss a gap that needs orbitals or charges to order, or atoms to pair."], "values": {"band_gap_eV": 0.0}, "structure": {"cell": {"a": 8.069, "b": 13.973, "c": 8.07, "beta": 109.44}, "sites": [["Ba", "4i", 0.2482, 0, 0.7709], ["Ba", "8j", 0.2383, 0.1622, 0.2281], ["P", "2a", 0, 0, 0], ["Se", "4g", 0, 0.3336, 0], ["Br", "2d", 0, 0.5, 0.5], ["Br", "4h", 0, 0.1687, 0.5]], "relaxed_in": "r²SCAN+rVV10", "starting_structure": "a calculated one from the Alexandria database"}, "ground_state": {"method": "r²SCAN+rVV10", "program": "dft", "energy_above_hull_meV_per_atom": 0, "band_gap_eV": 0.0, "magnetic_order": "none"}, "run_times": {"this_property": ["HSE06 single point with band energies (12 atoms, 36 k-points, bands at 9 k-points): 28 s on 32 vCPUs (Intel Xeon)."]}}